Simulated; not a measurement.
{"formula": "Ta4NiGa", "space_group": "I422", "property": "optical response and colour of a metal", "method": {"name": "r²SCAN", "program": "dft", "known_error": "In our tests on 21 metals, its reflectance near 633 nm missed the measured one by 4 percentage points in the median, but by 19 to 28 in copper, TiN and AuAl₂, and in an earlier test by 38 in VN."}, "notes": ["The spectrum is that of independent particles, without local fields or spin–orbit coupling. The free electrons' damping isn't calculated, but taken as 0.1 eV. The transitions between bands are smeared by 0.1 eV, and their lifetimes, which would smooth peaks and dips, are left out.", "A reflectance is a flat surface's at normal incidence, and the colour is that of its mirror reflection in daylight. They and ε are means over polarisations. The film is free-standing and has that mean ε, and the sunlight is AM1.5G. The sphere is far smaller than the wavelength, and a value for a range is a mean over photon energy.", "The lowest plasmon is taken as the first energy at which ε₁ rises through zero with an ε₂ under 2, or under 5 if that zero is sharp. The strongest peak of energy loss can lie far higher. Over 8 eV ε₁ often grazes zero, so the plasmon can be many eV wide, and another zero could have counted. Its energy hasn't been tested against measurement."], "values": {"unscreened_plasma_energy_of_free_electrons_eV": 3.16, "polarisation_of_plasmon_and_onset": "none, as they are those of the mean ε", "lowest_plasmon_eV": 20.21, "interband_onset_eV": null, "reflectance_percent": {"450 nm": 50, "550 nm": 50, "633 nm": 53, "650 nm": 54}, "permittivity_at_633_nm": {"ε1": 1.4, "ε2": 20}, "interband_ε2": {"0.5 eV": 76, "0.75 eV": 55, "1 eV": 43, "1.25 eV": 32, "1.5 eV": 25, "2 eV": 20, "3 eV": 18, "5 eV": 11}, "colour_CIELAB": {"L*": 76, "a*": 2, "b*": 1, "C*": 3}, "sunlight_absorbed_by_an_opaque_piece_percent": 43, "daylight_through_a_10_nm_film_percent": 24, "width_of_hyperbolic_range_eV": 0.0, "absorption_of_a_small_sphere_in_water_um2_per_um3": {"400 to 700 nm": 13, "700 to 1350 nm": 4.9}, "mean_interband_ε2_from_800_to_2500_nm": 44}, "structure": {"cell": {"a": 6.235, "c": 4.98}, "sites": [["Ta", "8j", 0.1568, 0.6568, 0.25], ["Ni", "2a", 0, 0, 0], ["Ga", "2b", 0, 0, 0.5]], "relaxed_in": "r²SCAN", "starting_structure": "a calculated one from the Open Quantum Materials Database"}, "ground_state": {"method": "r²SCAN", "program": "dft", "energy_above_hull_meV_per_atom": 35, "magnetic_order": "none"}, "notes_on_the_results": {"notes": ["The free electrons' plasma energy is 3.16 eV (3.1 across c and 3.2 along c). The mean ε₁ first rises through zero at 1.58 eV, but with an ε₂ of 24 that is too damped to count as a plasmon. The lowest zero that is sharp, or has little loss, is the plasmon at 20.21 eV.", "The mean ε₂ of the transitions between bands is already over 1 at 0.3 eV, the lowest energy that is looked at, so no onset is given. A clear window, in which it stays under 1 just above the plasmon, is looked for only where the plasmon lies under 5 eV.", "At 633 nm, by axis, ε is 2.7 + 21i across c and −1.3 + 19i along c. Depending on the polarisation, it reflects 52% across c and 54% along c, a contrast of 2 points.", "The absorption of a small sphere of it in water has no strong, clear peak between 0.5 and 5 eV, but rises to 45 μm² per μm³ by 5 eV. The sphere's plasmon needs ε₁ near −3.5 and a small ε₂.", "From 1.40 eV to 2.47 eV, ε₁ is negative for one polarisation and positive for another, and that is the widest of several such stretches. But to count as hyperbolic it has to be larger in size than ε₂ in both, and no such range is 0.05 eV wide. Within that stretch it comes nearest at 1.68 eV, where ε is 2.8 + 24i across c and −2.7 + 22i along c.", "The remaining notes are on the crystal's structure and ground state.", "The crystal lies 35 meV per atom above another structure of this formula, one from Alexandria in space group P4/mcc."]}, "run_times": {"this_property": ["r²SCAN single point with independent-particle optics (6 atoms, 9×9×9 k-mesh, 97 bands, k·p interpolation between the k-points): 1.9 min on 4 vCPUs (Intel Xeon)."]}}